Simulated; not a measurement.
{"formula": "HfMn3Pt12", "space_group": "P4/mmm", "property": "relaxed structure and formation energy", "method": {"name": "r²SCAN", "program": "our DFT code", "known_error": "On magnetic metals in our tests, it missed measured formation enthalpies by 0.08 eV per atom and volumes by 2% on average. Its competing phases and elements may have used any of our builds. Put on one zero, their energies agreed within 0.13 meV per atom in nine of ten, but about one magnetic run in fifty ended in another state."}, "notes": ["A learned potential took the relaxation's first steps, and DFT finished it. No distortion of lower symmetry was looked for, except any that an order of spins or orbitals brings, so the crystal may be unstable against one.", "The values with spin–orbit coupling rest on a further run, with no atom moved and the spins started along c. All the others leave it out. In our tests on six compounds, our DFT code and VASP differed by 0.01 eV per atom on average in the coupling's effect on the formation energy.", "The hull is built from a list of measured and predicted phases of these elements, in the same method. Most of those were relaxed by a learned potential and then loosely by DFT, which in a few left the potential's cell as it was.", "In our tests the cohesive energies of 22 transition metals missed by 0.4 eV per atom on average, and a compound carries its elements' errors in proportion.", "The states at the Fermi level are averaged over about 0.1 eV.", "A label such as Mn1 counts that element's sites, in the structure's order.", "The formation energy is relative to hcp Hf, antiferromagnetic δ-Mn (lower in r²SCAN than its usual form) and fcc Pt.", "Our list of phases has no other structure of this formula, so none was compared.", "r²SCAN can give a metal moments that are too large, or that the real one lacks, and can choose the wrong order."], "values": {"formation_energy_eV_per_atom": -0.675, "energy_above_hull_meV_per_atom": 4, "cohesive_energy_eV_per_atom": 5.94, "band_gap_eV": 0.0, "states_at_fermi_level_per_eV_per_atom": 0.69, "unenhanced_sommerfeld_coefficient_mJ_per_K2_per_mol_of_atoms": 1.62, "density_g_per_cm3": 18.27, "volume_Å3_per_atom": 15.25, "magnetic_order": "ferromagnetic", "kind_of_order_is_decided_in_this_method": true, "net_moment_μB_per_formula_unit": 13.91, "formation_energy_with_spin_orbit_eV_per_atom": -0.652, "band_gap_with_spin_orbit_eV": 0.0, "states_at_fermi_level_with_spin_orbit_per_eV_per_atom": 0.69, "dimensions_of_bonding": 3, "is_polar": false, "nearest_neighbours_Å": {"Mn–Pt": 2.75, "Pt–Pt": 2.76, "Hf–Pt": 2.79}, "neighbours": {"Hf": "12 Pt (4 at 2.79 and 8 at 2.82 Å) [cuboctahedron]", "Mn1 and Mn2": "12 Pt at 2.75 to 2.80 Å [cuboctahedron]", "Pt1": "4 Hf at 2.79 Å and 8 Pt at 2.82 Å [cuboctahedron]", "Pt2 and Pt3": "8 Pt at 2.76 to 2.78 Å and 4 Mn at 2.79 Å [cuboctahedron]", "Pt4": "8 Pt (2 at 2.78, 4 at 2.79 and 2 at 2.82 Å), 2 Mn at 2.80 Å and 2 Hf at 2.82 Å [cuboctahedron]", "Pt5": "4 Mn (2 at 2.75 and 2 at 2.76 Å) and 8 Pt (2 at 2.76, 2 at 2.77 and 4 at 2.79 Å) [cuboctahedron]"}, "shortest_distances_of_other_pairs_Å": {"Mn–Mn": 3.85, "Hf–Hf": 3.94}, "lowest_mixture_of_other_formulas": [{"formula": "HfMnPt6", "space_group": "P4/mmm", "share_of_atoms": 0.5, "formation_energy_eV_per_atom": -0.844, "structure_is_from": "Alexandria"}, {"formula": "MnPt3", "space_group": "Pm-3m", "share_of_atoms": 0.5, "formation_energy_eV_per_atom": -0.515, "structure_is_from": "the Materials Project"}], "energy_above_that_mixture_meV_per_atom": 4}, "structure": {"cell": {"a": 3.941, "c": 15.708}, "sites": [["Hf", "1a", 0, 0, 0], ["Mn", "1b", 0, 0, 0.5], ["Mn", "2g", 0, 0, 0.255], ["Pt", "1c", 0.5, 0.5, 0], ["Pt", "1d", 0.5, 0.5, 0.5], ["Pt", "2h", 0.5, 0.5, 0.2525], ["Pt", "4i", 0, 0.5, 0.1281], ["Pt", "4i", 0, 0.5, 0.3768]], "relaxed_in": "r²SCAN", "before_relaxation": {"source": "a calculated one from the Alexandria database", "space_group": "P4/mmm", "cell": {"a": 3.961, "c": 15.804}, "sites": [["Hf", "1a", 0, 0, 0], ["Mn", "1b", 0, 0, 0.5], ["Mn", "2g", 0, 0, 0.2548], ["Pt", "1c", 0.5, 0.5, 0], ["Pt", "1d", 0.5, 0.5, 0.5], ["Pt", "2h", 0.5, 0.5, 0.2527], ["Pt", "4i", 0, 0.5, 0.1283], ["Pt", "4i", 0, 0.5, 0.3768]]}}, "notes_on_the_results": {"notes": ["The relaxed crystal is itself among the listed phases, one from Alexandria."]}, "run_times": {"relaxation_and_ground_state": ["The learned potential PET-OMat, first guess at the structure, which DFT may not use (16 atoms): 11 s on 4 vCPUs (AMD EPYC).", "Our DFT code, r²SCAN single point, 3 runs (16 atoms, spin-polarised): from 17 s (32 k-points) to 37 s (196 k-points, light settings) on 4 vCPUs (AMD EPYC), summing to 90 s.", "Our DFT code, r²SCAN single point, 17 runs (spin-polarised): from 14 s (16 atoms, 200 k-points, light settings) to 2.4 min (64 atoms, 64 k-points, light settings) on 16 vCPUs, summing to 13 min.", "Our DFT code, r²SCAN relaxation (16 atoms, 196 k-points, spin-polarised, 4 steps): 22 s on 16 vCPUs (AMD EPYC).", "Our DFT code, r²SCAN single point with band energies (16 atoms, 1,152 k-points, bands at 111 k-points, spin-polarised): 2.5 min on 16 vCPUs (Intel Xeon).", "Our DFT code, r²SCAN single point with density of states (16 atoms, 98 k-points, 784-point k-mesh for the density of states, spin-polarised): 50 s on 16 vCPUs (Intel Xeon).", "Our DFT code, r²SCAN+SOC single point with density of states (16 atoms, 98 k-points, 784-point k-mesh for the density of states): 76 s on 16 vCPUs (AMD EPYC).", "Together these used 4.9 vCPU-hours."]}}